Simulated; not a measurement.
{"formula": "Y2WMoC3", "space_group": "Cm", "property": "orbital make-up of the electronic states", "method": {"name": "r²SCAN, with Löwdin's projections of the states", "program": "our DFT code", "known_error": "In our tests on 61 crystals, our DFT code and VASP agreed within 0.05 eV on a centre and 1 point on a share nine times in ten, but another choice of orbitals often changes a share by 10 to 60% of itself, and typically moves a centre by 0.1 eV, or by 0.3 for an early metal's d and 0.7 for a metal's p."}, "notes": ["Our DFT code projects the states on free atoms' orbitals, made orthogonal by Löwdin's method, and our own script averages over energy, so counts and shares are approximate.", "A shell's centre is the mean energy of the middle 80% of its filled states, over all its element's atoms, and its marks are the means around their 10% and 90% points. Its count includes its share of the bonds, so a formally empty shell has one too.", "Energies are from the Fermi level, and states are counted down to −17 eV. A shell may have gaps between its marks, so its centre is a mean and needn't be a level. Weight in a distant band can pull a mark far out, and the centre too.", "Densities of states are of both spins, and are converged to about 5%, except beside narrow peaks and in dips. Those at the Fermi level are averaged over about 0.1 eV, so beside a steep edge they take in its tail.", "The rest of the states lies in shells that aren't named, such as most elements' outer s, or in no orbital, as between the atoms. Most metals' empty p shells aren't projected on, so their neighbours' counts and shares take in part of that weight.", "The d shell of Y is wide enough to take in part of the neighbours' states, so its weight in the filled states and at the Fermi level can be too high.", "These states are calculated without spin–orbit coupling, which would split W 5d."], "values": {"filled_shells": {"Y 4d": {"electrons_per_atom": 2.0, "centre_eV": null, "lower_mark_eV": null, "upper_mark_eV": -0.6}, "W 5d": {"electrons_per_atom": 4.7, "centre_eV": null, "lower_mark_eV": null, "upper_mark_eV": -0.9}, "Mo 4d": {"electrons_per_atom": 5.0, "centre_eV": -3.33, "lower_mark_eV": null, "upper_mark_eV": -0.7}, "C 2p": {"electrons_per_atom": 3.2, "centre_eV": -3.84, "lower_mark_eV": -5.5, "upper_mark_eV": -1.8}}, "states_at_the_fermi_level_per_eV_per_atom": 0.38, "mean_states_per_eV_per_atom_in_ranges_from_the_fermi_level": {"−1.5 to 0 eV": 0.47, "−0.3 to 0 eV": 0.34, "0 to 0.3 eV": 0.36, "0 to 1.5 eV": 0.39}, "shares_at_the_fermi_level_percent": {"Y 4d": 31, "Mo 4d": 30, "W 5d": 20, "C 2p": 14, "the rest": 5}, "states_at_the_fermi_level_per_eV_per_atom_of_its_element": {"Y 4d": 0.41, "W 5d": 0.53, "Mo 4d": 0.79, "C 2p": 0.12}}, "structure": {"cell": {"a": 11.308, "b": 3.393, "c": 5.692, "beta": 107.41}, "sites": [["Y", "2a", 0, 0, 0], ["Y", "2a", 0.2263, 0, 0.6451], ["W", "2a", 0.4614, 0, 0.4449], ["Mo", "2a", 0.7626, 0, 0.1978], ["C", "2a", 0.3412, 0, 0.0833], ["C", "2a", 0.6123, 0, 0.3252], ["C", "2a", 0.8869, 0, 0.5638]], "relaxed_in": "r²SCAN", "starting_structure": "a calculated one from the Open Quantum Materials Database"}, "ground_state": {"method": "r²SCAN", "program": "our DFT code", "energy_above_hull_meV_per_atom": 27, "magnetic_order": "none"}, "notes_on_the_results": {"notes": ["Part of Y 4d lies far down, among the s bands, which pull its lower mark down to −9.2 eV, and can pull its centre too, which comes out at −3.02 eV, so neither is given as a value.", "Part of W 5d lies far down, among the s bands, which pull its lower mark down to −8.6 eV, and can pull its centre too, which comes out at −3.67 eV, so neither is given as a value.", "Part of Mo 4d lies far down, among the s bands, which pull its lower mark down to −7.9 eV, so that isn't given as a value.", "Within 1.5 eV of the Fermi level the density of states, per eV and atom and averaged over about 0.1 eV, is highest (0.81) at −1.40 eV. It stays above half of that from −1.83 to −0.73 eV, which reaches beyond those 1.5 eV. Within 1.5 eV of the Fermi level it is lowest (0.24) at −0.40 eV."]}, "run_times": {"this_property": ["Our DFT code, r²SCAN single point with density of states (7 atoms, 847 k-points, 4,800-point k-mesh for the density of states): 42 s on 16 vCPUs (AMD EPYC)."]}}